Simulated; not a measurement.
{"formula": "InGa2N3", "space_group": "Cmc2_1", "property": "point defect", "of": {"defect": "Ga on In's site"}, "method": {"name": "DD-RSH-CAM supercell at one k-point, with the atoms held where r²SCAN left them after a search in PBEsol, and corrected for its size", "program": "VASP 6.6.1, with our DFT code for the band gap and the permittivities, and pydefect 0.10.1 for the correction", "known_error": "This sort of defect wasn't checked systematically, but donors' levels deeper than 0.1 eV were 0.4 eV from measured ones on average, and anion vacancies' 0.2 eV."}, "notes": ["Charges from +2 to −2 were calculated, in a supercell of 72 atoms whose images lie 9.9 Å apart. There, at one mean-value k-point, away from Γ, VASP relaxed 17 defect structures with PBEsol, and then, with r²SCAN, the best at each charge that the defect held. A relaxation stops, often at its first step in the second functional, once it is predicted to gain under 4 meV more in the first or 8 meV in the second, and that gain is counted. One that runs out of steps may have up to 50 meV left. The size correction (after Kumagai and Oba) uses a static permittivity of 10.6 to 12.0 by axis.", "An electron that might trap itself beside it wasn't sought. Only the nearest neighbours are listed, so longer bonds may be left out.", "The remaining notes are on the crystal's structure and ground state.", "The gap in r²SCAN is typically 20 to 30% too narrow, by our tests."], "structure": {"cell": {"a": 9.919, "b": 5.72, "c": 5.335}, "sites": [["In", "4a", 0, 0.1751, 0], ["Ga", "8b", 0.1705, 0.3366, 0.4968], ["N", "4a", 0, 0.1926, 0.5935], ["N", "8b", 0.1804, 0.3467, 0.1304]], "relaxed_in": "r²SCAN", "starting_structure": "a calculated one from the Materials Project"}, "values": {"host_band_gap_eV": 2.42, "stable_charges": [0], "transition_levels": []}, "ground_state": {"method": "r²SCAN", "program": "our DFT code", "energy_above_hull_meV_per_atom": 12, "magnetic_order": "none"}, "notes_on_the_results": {"notes": ["VASP then ran DD-RSH-CAM on one of the defect's structures and on the perfect cell, with the atoms held. Those are the states that were stable in r²SCAN or might become so, and the hybrid hasn't tested any other charge. The valence-band top is the perfect cell's highest level, moved by r²SCAN's step from its k-point to the true top, and the gap of 2.4 eV is DD-RSH-CAM's by our DFT code. DD-RSH-CAM's share of exact exchange falls from 100% at short range to 16% at long range, which is the inverse of the crystal's electronic permittivity, and is half way between at 0.3 Å.", "The defect is neutral at every Fermi level, with no level found in the gap. No positive state was found to be stable in the gap. No negative state was found to be stable in the gap.", "Counting from the valence-band top, the study from r²SCAN's energies, in HSE06's gap of 2.2 eV, has no level in the gap.", "At a charge of 0, it has 4 N at 1.99 Å, where In had 4 N at 2.16 Å."]}, "run_times": {"this_property": ["Our DFT code, r²SCAN DFPT permittivity and Born charges with their ground state (12 atoms, 144 k-points, 576-point k-mesh for the density and further k-points of its own for the field's response): 9.1 min on 4 vCPUs (Intel Xeon Platinum 8488C).", "Our DFT code, RPA@r²SCAN dielectric matrix at one q-point with its ground state (12 atoms, 4 k-points, 631 empty bands, 150 eV screening cutoff): 9 s on 16 vCPUs (AMD EPYC).", "Our DFT code, DD-RSH-CAM single point (12 atoms, 90 k-points): 48 s on 16 vCPUs (AMD EPYC).", "Our DFT code, r²SCAN single point (12 atoms, 72 k-points): 5 s on 4 vCPUs (Intel Xeon 6975P-C).", "Our DFT code, HSE06 single point (12 atoms, 90 k-points): 46 s on 16 vCPUs (AMD EPYC).", "Our DFT code, r²SCAN single point with band energies (12 atoms, 150 k-points, bands at 4 k-points): 10 s on 4 vCPUs (AMD EPYC 9R45).", "Our DFT code, r²SCAN DFPT Γ-point phonons, permittivity and Born charges with their ground state (12 atoms, 144 k-points, 576-point k-mesh for the density and further k-points of its own for the field's response): 6.2 min on 4 vCPUs (AMD EPYC).", "pydefect, finite-size charge corrections, 14 runs: 2 to 4 s each on 4 vCPUs (AMD EPYC), summing to 34 s.", "Its runs, timed or not, include those on the perfect crystal, and the semilocal search for the defect's structures."]}}